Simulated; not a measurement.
{"formula": "InRuO4", "space_group": "P2_1/c", "property": "barrier to an ion's migration", "of": {"ion": "In", "charge": 3, "mechanism": "vacancy", "path": "the easiest that leads in all three directions"}, "method": {"name": "r²SCAN in a supercell, on paths from nudged elastic bands in the learned potential PET-OMat", "program": "The DFT code, with UPET 0.3.1 and ASE 3.30 for the paths", "known_error": ""}, "notes": ["The barrier is the least energy, above the lowest form of one isolated vacancy, at which the hops that were found join into one network in three directions. The energy to make the vacancy, its binding to other defects, and zero-point motion are left out.", "The supercell has 96 atoms and repeats every 11.0 Å, with the crystal's lattice held. The vacancy is made by removing In³⁺, against a uniform background charge, so no polaron goes with it. A real vacancy may take a lower charge than that.", "The potential's own figures and the size corrections come from structures that the learned potential PET-OMat relaxed and DFT didn't. The potential was trained on PBE, and has no notion of charge.", "Each energy has its own size correction, for the strain between the defect and its periodic copies, which the potential finds in a cell of 288 atoms. By a sum over point charges, the charge's interaction with its copies makes the barrier too high by about 5.2 eV divided by the static permittivity, which wasn't calculated.", "The search follows a limited number of forms and hops, and can miss a lower path.", "Fixed settings of the search for hops, unless a run says otherwise: BFGS relaxes the defect's forms to 0.015 eV/Å or for 150 steps, whichever comes first. Each hop is first relaxed halfway along, in up to 5 of the roomiest ways past the atoms in between. Only hops that may bear on a barrier, and a few more, get a band, by one of those ways. Another way gets one only if its middle lies below that band's top, so a lower way can be missed. A band starts with 5 to 9 images between its ends, and has springs of 1 eV/Å² and the improved tangent. FIRE moves it to 0.3 eV/Å or for 25 steps, and then, with its top image climbing and looser limits for the others, to 0.04 eV/Å or for 80 steps. A band that passes a resting place is split there. A top image that hasn't settled is then moved on its own, by BFGS. A hop is given up if its ends relax to other places, if over 0.12 eV/Å is left on its top image, or if an atom jumps over 2.2 Å between images. In a larger cell BFGS relaxes each form and saddle to 0.01 eV/Å or for 110 steps, with a saddle kept from moving along its unstable mode, or along its band if none is found. It counts as lost there if its fastest atom's distance to one of its 4 nearest neighbours changes by over 0.3 Å. Any band still running 120 minutes into the search is stopped, and so is any relaxation at 180 minutes.", "Fixed settings of the denser bands in PET-OMat: up to 12 hops that still have no saddle, and may decide the easiest path or the barrier that was asked for, get such bands from two starts, and keep the lower. Those have 7 to 35 images between their ends, whatever number the run has set, and springs of 5 eV/Å². FIRE moves them whole for up to 250 steps, and only then do their top images climb, by BFGS. They are given up 220 minutes into the search, and in this potential the search's other two limits on time are 180 minutes longer than usual.", "Fixed settings of DFT's correction of a hop: it takes up to 10 quasi-Newton steps, which start from the potential's force constants and move no atom over 0.2 Å. They end once the next is predicted to change the energy by under 0.02 eV, or 0.06 after the last that is allowed, and that change is added. A saddle whose first forces reach 0.15 eV/Å (rms) is also tested by a step off it, if any step is left.", "The remaining notes are on the crystal's structure and ground state.", "r²SCAN can choose the wrong magnetic order, or give one to a crystal that really has none."], "caution": "Some of these results are doubtful; see the notes after them.", "values": {"barrier_in_all_three_directions_eV": 4.01, "hops_calculated_in_DFT": [{"between": "two In sites", "length_Å": 5.68, "direction": "along a", "saddle_above_the_lowest_form_eV": 4.01}], "neighbours_of_the_moving_ion": {"at_the_limiting_saddle": "6 O at 2.07 to 2.22 Å and 4 Ru at 2.68 to 2.92 Å", "nearest_other_atom_there": "O at 3.36 Å", "nearest_O_there_had_they_not_moved": "1.75 to 2.36 Å", "nearest_O_when_it_is_on_its_lattice_site": "6 at 2.10 to 2.23 Å"}, "size_correction_in_the_barrier_eV": -0.22, "by_the_learned_potential_alone": {"barrier_in_all_three_directions_eV": 3.93, "energies_along_the_limiting_hop_without_size_correction_eV": [0.0, 0.55, 1.53, 2.79, 3.83, 4.15, 3.81, 2.76, 1.52, 0.54, 0.0], "limiting_hop_bows_by_Å": 0.4}}, "structure": {"cell": {"a": 5.678, "b": 4.74, "c": 5.579, "beta": 110.56}, "sites": [["In", "2a", 0, 0, 0], ["Ru", "2d", 0.5, 0, 0.5], ["O", "4e", 0.1721, 0.1656, 0.377], ["O", "4e", 0.3704, 0.7123, 0.679]], "relaxed_in": "r²SCAN", "starting_structure": "a calculated one from the Alexandria database"}, "ground_state": {"method": "r²SCAN", "program": "dft", "energy_above_hull_meV_per_atom": 5, "magnetic_order": "antiferromagnetic"}, "notes_on_the_results": {"notes": ["The path also needs 1 other kind of hop, with a lower saddle, which this calculation left to the potential. The search tries no hop longer than 6.3 Å, and the 4.01 eV hop is nearly that long, so it may have missed a lower path.", "The supercell's net moment is 0.0 μB with the vacancy at rest, and 0.0 at the saddle. Each was started from one pattern of spins, and other states of the spins or orbitals, which weren't searched, could shift the barrier.", "On the potential's vacancy and saddle, r²SCAN found forces of 0.46 eV/Å (rms). Relaxing them in r²SCAN moved atoms by up to 0.10 Å. That took 2 steps for the vacancy and 4 steps for the saddle.", "Of 5 candidate hops, the potential has a finished band for 4. The search dropped 1 of the 5 beforehand, for lying over about 5 eV halfway or for sliding to another resting place. With no correction for the cell's size, it has the limiting hop's top at 4.15 eV. The lowest hops that this calculation left to the potential are one of 3.66 Å along ⟨011⟩, with its top at 1.61 eV; one of 4.74 Å along b, at 2.59 eV; one of 5.58 Å along c, at 3.86 eV.", "The easiest path, which crosses the crystal in the bc plane, takes 1.82 eV, by a calculation that rests partly on structures which only the potential relaxed.", "The potential's own barrier is rough, as any over 3 eV is, since a potential learns few cells that are so squeezed. To the potential this lattice is squeezed, with a mean pressure of 5.8 GPa, which can shift its own values. PET-OMat takes no spins as input, and learned mostly from parallel ones.", "In the supercell the potential has 1.61 eV for the saddle that limits its own easiest path, and on the same structures, with no atom moved, a second potential, MACE-MPA-0, has 1.63 eV.", "The remaining notes are on the crystal's structure and ground state.", "Without a U, the gap in r²SCAN of a compound with moments on an open d shell can be several times too narrow.", "The ground state leaves out spin–orbit coupling, which is strong on Ru, and can change or remove the moments, and with them the order and any gap."]}, "run_times": {"this_property": ["The learned potential PET-OMat, relaxations and nudged elastic bands for a vacancy's hops, then single points of the smaller cell in MACE-MPA-0 (95 atoms, at least 4 paths, minima and saddles relaxed again with 287 atoms): 4.4 min on 16 vCPUs (AMD EPYC).", "The learned potential PET-OMat, finite-difference Hessian to precondition DFT's steps, 2 runs (95 atoms): 82 to 90 s each on 4 vCPUs (AMD EPYC).", "r²SCAN single point, 9 runs (95 atoms, 5 k-points, spin-polarised, charged cell): 26 to 46 s each on 16 vCPUs (AMD EPYC), summing to 5.3 min.", "Together these used 2.8 vCPU-hours."]}}